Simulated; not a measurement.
{"material": "amorphous Ge₂₉Ga₂₈Te₂₆Se₁₇", "family": "infrared chalcogenide glasses", "design": {"base": "Ge", "second": "Se", "second_percent": 17, "third": "Te", "third_percent": 26, "fourth": "Ga", "fourth_percent": 28}, "nominal_atomic_percent": {"Ga": 28.0, "Ge": 29.0, "Se": 17.0, "Te": 26.0}, "method": "One cell of this glass, which learned potentials quenched from the melt and DFT then relaxed. One cell's values scatter about the glass's. The melts were cooled under a load, which was chosen to bring six trial glasses near their measured densities. So fast a quench leaves more disorder than a real glass has, and the composition may really crystallise or unmix. VASP then calculated the cells in r²SCAN+rVV10 at one k-point, without spin. A cell counts as relaxed if no force is over 0.15 eV/Å. A learned potential proposes how the ions follow a strain or a field, and directions in which it slides are pinned. That can leave one cell's modulus a fifth too high. The moduli are Voigt's averages, an upper bound. Neighbours are counted within 0.4 Å of the sum of their covalent radii but not across four-membered rings, and their means are over the atoms. The mean bond length averages each kind of bond's median. The formation energy is from the elements' crystals and molecules, whose runs had their own cutoff and k-meshes, with no correction. The electrons' responses are plain r²SCAN's. The spectrum is of independent electrons on a finer mesh, with the empty bands raised by HSE06's shift. Tauc's line is fitted where α is 100,000 to 400,000 per cm. The index is at 1550 nm, from that spectrum alone. The index leaves out the defects' absorption, below the Tauc gap or under 0.25 eV in r²SCAN. A nearly gapless cell's index can be a fifth from the others'.", "check_against_measurements": {"summary": "Against measurements on chalcogenide films and glasses, this method's mean error, and its root-mean-square error in a change, were: density 3% low and 4% (32 cases, and 1 with no value); Young's modulus 14% low and 20% (32 cases); index 7% high and 11% (18 cases); dielectric constant κ 4% high and 24% (8 cases, and 2 with no value); Tauc gap 22% low and 29% (27 cases). Over amorphous materials of all sorts, they were 1% high and 2% for 50 bond lengths, and 1% high and 13% for 53 coordination numbers. Between like materials the Tauc gap did no better than predicting no change. There were too few cases to judge dielectric constant κ. No formation energy or thermal conductivity was compared.", "properties": {"density": {"bar": "met", "least_change_taken_as_resolved": "10%"}, "Young's modulus": {"bar": "missed, with an error in a change of 20%, against a bar of 13% and 44% for predicting no change", "least_change_taken_as_resolved": "22%"}, "refractive index": {"bar": "missed, with an error in a change of 11%, against a bar of 3.5% and 22% for predicting no change", "least_change_taken_as_resolved": "13%"}, "mean bond length": {"bar": "missed, with an error in a change of 2.7% among films, against a bar of 2% and 22% for predicting no change", "least_change_taken_as_resolved": "4%"}, "mean coordination number": {"bar": "missed, with an error in a change of 13% (15% among films), against a bar of 10% and 69% for predicting no change", "least_change_taken_as_resolved": "17%"}}, "failed": {"Tauc gap, between like materials": "an error in a change of 29%, against a bar of 9% and 24% for predicting no change"}}, "atoms_in_the_cell": {"Ga": 28, "Ge": 29, "Se": 17, "Te": 26}, "density_g_per_cm3": 5.191, "youngs_modulus_gpa": 42.704, "mean_coordination": 3.42, "mean_bond_length_angstrom": 2.568, "formation_energy_ev_per_atom": -0.186, "static_dielectric_constant": 16.997, "refractive_index": 3.656, "tauc_gap_ev": 0.849, "bulk_modulus_gpa": 28.503, "shear_modulus_gpa": 17.078, "electronic_dielectric_constant": 11.378, "hse06_gap_between_levels_at_gamma_ev": 0.857, "failures": [], "structure_from_the_learned_potential": {"cubic_cell_side_angstrom": 14.114, "positions_angstrom": {"Ga": [[0.129, 2.726, 11.73], [5.218, 7.533, 1.861], [9.966, 10.309, 12.165], [6.45, 13.142, 5.231], [12.725, 9.513, 7.616], [6.823, 7.842, 9.006], [11.835, 4.681, 3.377], [10.482, 6.55, 10.368], [4.615, 1.863, 3.789], [2.396, 9.541, 2.532], [4.31, 6.659, 5.606], [13.967, 0.414, 12.637], [1.113, 6.28, 12.822], [0.219, 10.609, 13.768], [2.206, 5.228, 8.346], [12.874, 8.273, 1.817], [0.234, 6.663, 5.155], [8.897, 3.519, 0.812], [7.14, 11.612, 9.227], [1.111, 0.702, 4.001], [7.06, 10.991, 1.057], [12.046, 13.052, 2.299], [1.097, 9.544, 10.119], [3.97, 13.965, 13.817], [4.886, 5.471, 11.253], [7.831, 7.082, 12.949], [8.529, 0.468, 3.04], [7.076, 2.795, 7.003]], "Ge": [[4.818, 13.917, 11.508], [8.889, 9.149, 6.736], [5.882, 11.7, 11.324], [11.878, 1.024, 10.012], [9.227, 8.228, 8.987], [6.163, 3.668, 12.364], [4.867, 1.485, 1.327], [10.918, 0.865, 3.372], [6.065, 1.771, 10.743], [0.552, 13.276, 8.467], [3.165, 0.589, 5.31], [1.593, 13.78, 0.155], [4.511, 4.787, 8.951], [8.302, 4.663, 12.823], [1.171, 3.0, 7.716], [0.112, 2.503, 5.436], [5.191, 2.52, 8.527], [4.736, 3.65, 0.244], [5.795, 6.205, 7.511], [11.804, 1.967, 5.447], [12.887, 6.163, 9.896], [8.692, 1.171, 8.001], [3.124, 4.841, 12.931], [11.059, 8.488, 4.409], [11.965, 11.222, 13.297], [4.178, 9.937, 12.557], [1.347, 11.707, 1.639], [3.16, 1.384, 7.706], [5.555, 5.151, 2.008]], "Se": [[9.228, 4.524, 10.638], [8.684, 7.946, 4.751], [13.311, 13.106, 10.537], [6.906, 1.457, 4.753], [7.614, 5.02, 6.535], [11.164, 6.627, 2.17], [0.305, 8.631, 3.659], [2.508, 2.978, 11.505], [0.127, 4.535, 3.932], [10.059, 7.907, 12.511], [2.08, 7.034, 6.643], [1.854, 11.039, 11.916], [13.75, 8.207, 13.67], [13.437, 2.836, 9.33], [6.02, 7.691, 11.367], [7.639, 13.183, 7.379], [14.092, 12.589, 3.541]], "Te": [[7.545, 1.152, 0.725], [10.886, 10.84, 6.194], [8.081, 11.952, 3.417], [9.665, 10.8, 9.633], [7.94, 4.704, 2.908], [3.173, 13.387, 9.328], [2.216, 7.212, 10.477], [7.585, 8.401, 1.188], [3.049, 7.962, 0.501], [11.232, 10.497, 1.683], [1.055, 10.648, 7.669], [8.544, 0.835, 10.565], [4.557, 8.851, 4.054], [1.426, 1.797, 1.663], [12.241, 7.072, 6.636], [12.957, 4.954, 12.452], [4.534, 11.513, 0.75], [3.904, 4.5, 3.962], [12.682, 8.975, 10.263], [8.051, 12.007, 12.958], [4.057, 12.311, 5.094], [11.438, 2.752, 1.573], [11.201, 0.306, 7.413], [10.52, 4.158, 5.56], [6.331, 9.976, 7.325], [11.625, 13.787, 13.806]]}}, "structure_relaxed_by_dft": {"cubic_cell_side_angstrom": 14.076, "positions_angstrom": {"Ga": [[0.125, 2.68, 11.703], [5.231, 7.543, 1.865], [9.915, 10.273, 12.115], [6.463, 13.112, 5.246], [12.725, 9.471, 7.556], [6.805, 7.854, 9.001], [11.795, 4.643, 3.375], [10.487, 6.523, 10.287], [4.619, 1.897, 3.805], [2.327, 9.456, 2.584], [4.309, 6.635, 5.594], [13.927, 0.353, 12.604], [1.152, 6.274, 12.749], [0.252, 10.574, 13.69], [2.151, 5.28, 8.356], [12.888, 8.201, 1.786], [0.226, 6.603, 5.153], [8.952, 3.461, 0.799], [7.202, 11.59, 9.256], [1.102, 0.72, 3.966], [7.041, 10.97, 1.07], [12.033, 12.971, 2.325], [1.138, 9.561, 10.057], [3.951, 13.919, 13.745], [4.946, 5.439, 11.219], [7.848, 7.045, 12.902], [8.501, 0.476, 3.002], [7.034, 2.859, 6.955]], "Ge": [[4.835, 13.85, 11.461], [8.818, 9.124, 6.698], [5.867, 11.592, 11.305], [11.841, 0.967, 10.046], [9.207, 8.215, 8.968], [6.194, 3.666, 12.344], [4.756, 1.489, 1.333], [10.895, 0.823, 3.393], [6.043, 1.788, 10.719], [0.543, 13.3, 8.418], [3.166, 0.602, 5.284], [1.606, 13.714, 0.178], [4.449, 4.783, 8.938], [8.358, 4.633, 12.767], [1.142, 3.019, 7.705], [0.071, 2.434, 5.458], [5.166, 2.539, 8.492], [4.724, 3.664, 0.245], [5.77, 6.217, 7.522], [11.733, 1.899, 5.497], [12.889, 6.133, 9.849], [8.648, 1.267, 8.04], [3.115, 4.775, 12.808], [10.973, 8.442, 4.367], [11.944, 11.168, 13.224], [4.162, 9.882, 12.546], [1.36, 11.629, 1.63], [3.156, 1.383, 7.681], [5.608, 5.16, 1.971]], "Se": [[9.01, 4.62, 10.448], [8.579, 7.948, 4.69], [13.285, 12.998, 10.501], [6.912, 1.458, 4.728], [7.616, 5.084, 6.523], [11.146, 6.58, 2.116], [0.229, 8.632, 3.735], [2.513, 2.848, 11.461], [0.132, 4.477, 3.944], [10.076, 7.874, 12.475], [2.071, 7.047, 6.617], [1.887, 11.07, 11.851], [13.692, 8.176, 13.594], [13.366, 2.82, 9.294], [6.017, 7.686, 11.362], [7.202, 13.411, 7.573], [0.006, 12.533, 3.574]], "Te": [[7.538, 1.156, 0.692], [10.857, 10.812, 6.128], [8.096, 11.932, 3.437], [9.706, 10.817, 9.564], [7.975, 4.672, 2.884], [3.186, 13.325, 9.274], [2.34, 7.282, 10.387], [7.609, 8.388, 1.16], [2.972, 7.84, 0.618], [11.242, 10.414, 1.697], [1.069, 10.67, 7.596], [8.55, 0.892, 10.603], [4.542, 8.856, 4.086], [1.407, 1.836, 1.624], [12.198, 7.011, 6.634], [12.934, 4.886, 12.44], [4.506, 11.489, 0.75], [3.905, 4.521, 3.932], [12.693, 8.968, 10.208], [8.028, 11.988, 12.924], [4.057, 12.292, 5.011], [11.466, 2.694, 1.577], [11.056, 0.254, 7.455], [10.465, 4.111, 5.554], [6.311, 10.003, 7.349], [11.569, 13.727, 13.803]]}}, "run_times": ["melt and quench on a learned NEP in LAMMPS, and an anneal on PET-MAD-S 1.6, 6 runs (100 atoms): 732 to 769 s each on 4 vCPUs (Intel Xeon).", "r²SCAN+rVV10 relaxation in VASP, 6 runs (100 atoms): 334 to 838 s each on 16 vCPUs (AMD EPYC, Intel Xeon).", "r²SCAN response to a field in VASP, 4 runs (100 atoms): 1,175 to 3,527 s each on 16 vCPUs (AMD EPYC, Intel Xeon).", "r²SCAN+rVV10 force constants in VASP, 4 runs (100 atoms): 384 to 663 s each on 16 vCPUs (AMD EPYC, Intel Xeon).", "r²SCAN+rVV10 elastic constants in VASP, 6 runs (100 atoms): 574 to 1,224 s each on 16 vCPUs (AMD EPYC, Intel Xeon).", "HSE06 levels in VASP, 4 runs (100 atoms): 216 to 311 s each on 16 vCPUs (AMD EPYC).", "r²SCAN optical spectrum in VASP, 4 runs (100 atoms): 326 to 616 s each on 16 vCPUs (AMD EPYC, Intel Xeon)."]}